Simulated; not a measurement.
{"formula": "LaBN2", "space_group": "P-1", "property": "surface energy and band edges", "of": {"face": "(1 -1 0)", "termination": "N, with B2N at 0.69 Å beneath it as cut"}, "method": {"name": "r²SCAN on a slab, with HSE06 for the band edges that are marked so", "program": "dft", "known_error": "In our tests on ten faces, ionisation energies were on average 0.4 eV off in HSE06 and 0.8 in r²SCAN, and up to 1.1 and 1.7 too low (MgO), and seven faces' affinities 0.3 and 0.4 eV off on average, and up to 0.9 and 1.2; the surface energy is untested."}, "notes": ["The band edges are the crystal's own, and leave out the face's states in the gap.", "The cut breaks 25.9 La–N (2.54 to 3.22 Å) bonds per nm², besides 18.5 La–B (2.93 to 3.22 Å) and 7.4 La–La (3.61 to 3.73 Å) contacts, for the two new faces together.", "The slab is bare and stoichiometric. A learned potential (PET-OMat) chose its cut and starting positions, from which r²SCAN relaxed it, with its middle held. A reconstruction may have been missed.", "The remaining notes are on the crystal's structure and ground state.", "The gap in r²SCAN is typically 20 to 30% too narrow, by our tests."], "structure": {"cell": {"a": 6.613, "b": 6.929, "c": 7.817, "alpha": 105.95, "beta": 90.6, "gamma": 115.89}, "sites": [["La", "2i", 0.0332, 0.2826, 0.0782], ["La", "2i", 0.0394, 0.2852, 0.5627], ["La", "2i", 0.4436, 0.1629, 0.7979], ["B", "2i", 0.2342, 0.0809, 0.2744], ["B", "2i", 0.3984, 0.7095, 0.8269], ["B", "2i", 0.3987, 0.7215, 0.5143], ["N", "2i", 0.0125, 0.0169, 0.7516], ["N", "2i", 0.2625, 0.5909, 0.3402], ["N", "2i", 0.2665, 0.5548, 0.9212], ["N", "2i", 0.2723, 0.7149, 0.6709], ["N", "2i", 0.3535, 0.1401, 0.4559], ["N", "2i", 0.356, 0.1314, 0.1218]], "relaxed_in": "r²SCAN", "starting_structure": "a measured one from the Crystallography Open Database", "slab": {"atoms": 72, "thickness_A": 17.0, "surface_cell": {"a": 7.19, "b": 7.82, "gamma": 105.9}}}, "values": {"surface_energy_J_per_m2": 1.08, "ionisation_energy_eV": 4.24, "electron_affinity_eV": 1.77, "ionisation_energy_hse06_eV": 4.77, "electron_affinity_hse06_eV": 1.52, "gap_at_face_eV": 1.82, "filled_surface_states_above_valence_top_eV": 0.41, "empty_surface_states_below_conduction_bottom_eV": 0.24, "tensile_surface_stress_averaged_over_directions_N_per_m": 0.8, "outer_atoms_move_out_from_slab_middle_A": {"N": -0.29}}, "ground_state": {"method": "r²SCAN", "program": "dft", "energy_above_hull_meV_per_atom": 0, "magnetic_order": "none"}, "notes_on_the_results": {"notes": ["Another cut of this face gives 1.09 J/m².", "The remaining notes are on the crystal's structure and ground state.", "An estimate puts this formula's other structure higher. It rests on a stored DFT result in the DFT code's r²SCAN+rVV10, shifted by a fit to the scale of the DFT code's r²SCAN. Only the shift depends on a structure that a learned potential relaxed."]}, "run_times": {"this_property": ["The learned potential PET-OMat, first guess at the structure, which DFT may not use (24 atoms): 19 s on 4 vCPUs (Intel Xeon).", "The learned potential PET-OMat, screening and relaxations of candidate slabs, 3 runs (at most 128 atoms): from 2.5 min (1 face) to 14 min (15 faces) on 16 vCPUs, summing to 20 min.", "r²SCAN relaxation in a fixed cell, 10 runs (9 k-points, cell with vacuum): from 23 s (48 atoms, 6 steps) to 53 s (72 atoms, 8 steps) on 16 vCPUs (AMD EPYC), summing to 5.2 min.", "r²SCAN single point, 17 runs: from 7 s (24 atoms, 45 k-points) to 26 s (72 atoms, 12 k-points, cell with vacuum) on 16 vCPUs (AMD EPYC), summing to 4.7 min.", "r²SCAN single point (48 atoms, 4 k-points, cell with vacuum): 24 s on 4 vCPUs (AMD EPYC).", "r²SCAN single point with band energies, 6 runs: from 9 s (24 atoms, 48 k-points, bands at 1 k-point) to 60 s (72 atoms, 12 k-points, bands at 20 k-points, cell with vacuum) on 16 vCPUs (AMD EPYC), summing to 4.4 min.", "r²SCAN single point with band energies (24 atoms, 24 k-points, bands at 1 k-point): 14 s on 4 vCPUs (AMD EPYC).", "HSE06 single point with band energies (24 atoms, 48 k-points, bands at 3 k-points): 45 s on 16 vCPUs (AMD EPYC).", "HSE06 single point, 5 runs (48 atoms, 4 k-points, cell with vacuum): 9.3 to 24 min each on 16 vCPUs (AMD EPYC), summing to 92 min.", "Together these used 34 vCPU-hours.", "These runs were for 5 cuts of its faces together."]}}